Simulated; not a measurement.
{"series": "Ions by the loss of X from SnBr2X2, in the gas", "what_changes": "the ligand X", "about": "These values are gathered from the members' own records, and the series may have further members that aren't given here. A pair of members is compared in the methods that have both. The methods disagree on it if two put it in opposite orders, each by more than any stated margin, and it's otherwise too close to tell if one is within that margin. Signs are counted likewise. A percentage is null where the mean size is within the margin. Agreement between methods doesn't show that they're right.", "quantities": [{"quantity": "the threshold at 0 K of dissociative attachment, with the electron on what is lost, in eV", "methods_and_checks": ["A threshold is the least energy that an electron has to bring for the parts at rest, with no barrier or resonance calculated, and a negative one means that the step gives out energy. Single points in PySCF, in a triple-zeta basis with diffuse functions (quadruple zeta for CCSD(T)), on ωB97X-D3(BJ) structures, with a shared spin–orbit shift and, unless the value is vertical, zero-point energy. A member may never have been made. Each ion has the lowest form that any start reached. Other isomers weren't searched for, and may lie lower. Thresholds of attachment aren't checked against measurements."], "members": [{"member": "e⁻ + SnH2Br2 → SnHBr2 + H⁻ (X = H)", "ωB97M-V": 2.22, "PBE0-D3(BJ)": 2.26, "r²SCAN-D4": 2.14, "B2GP-PLYP-D3(BJ)": 2.37, "CCSD(T)": 2.29}, {"member": "e⁻ + SnMe2Br2 → SnMeBr2 + CH3⁻ (X = Me)", "ωB97M-V": 2.81, "PBE0-D3(BJ)": 2.82, "r²SCAN-D4": 2.67, "B2GP-PLYP-D3(BJ)": 2.84, "CCSD(T)": 2.84}, {"member": "e⁻ + SnF2Br2 → SnFBr2 + F⁻ (X = F)", "ωB97M-V": 1.21, "PBE0-D3(BJ)": 1.16, "r²SCAN-D4": 1.2, "B2GP-PLYP-D3(BJ)": 1.14, "CCSD(T)": 1.32}, {"member": "e⁻ + SnCl2Br2 → SnClBr2 + Cl⁻ (X = Cl)", "ωB97M-V": -0.08, "PBE0-D3(BJ)": -0.1, "r²SCAN-D4": -0.16, "B2GP-PLYP-D3(BJ)": -0.08, "CCSD(T)": 0.01}], "agreement": {"margin": 0.05, "all methods": {"on_each_member's_sign": {"agree": 3, "disagree": 0, "too_close_to_tell": 1}, "on_each_pair's_order": {"agree": 6, "disagree": 0}}, "PBE0-D3(BJ) against ωB97M-V": {"on_each_member's_sign": {"agree": 4, "disagree": 0}, "on_each_pair's_order": {"agree": 6, "disagree": 0}, "mean_difference": -0.005, "mean_absolute_difference_as_percent_of_the_mean_size": 1.9, "mean_absolute_difference_in_changes_between_members_as_percent_of_their_mean_size": 3.1}, "r²SCAN-D4 against ωB97M-V": {"on_each_member's_sign": {"agree": 4, "disagree": 0}, "on_each_pair's_order": {"agree": 6, "disagree": 0}, "mean_difference": -0.0775, "mean_absolute_difference_as_percent_of_the_mean_size": 4.9, "mean_absolute_difference_in_changes_between_members_as_percent_of_their_mean_size": 4.0}, "B2GP-PLYP-D3(BJ) against ωB97M-V": {"on_each_member's_sign": {"agree": 4, "disagree": 0}, "on_each_pair's_order": {"agree": 6, "disagree": 0}, "mean_difference": 0.0275, "mean_absolute_difference_as_percent_of_the_mean_size": 4.0, "mean_absolute_difference_in_changes_between_members_as_percent_of_their_mean_size": 7.1}, "CCSD(T) against ωB97M-V": {"on_each_member's_sign": {"agree": 3, "disagree": 0, "too_close_to_tell": 1}, "on_each_pair's_order": {"agree": 6, "disagree": 0}, "mean_difference": 0.075, "mean_absolute_difference_as_percent_of_the_mean_size": 4.7, "mean_absolute_difference_in_changes_between_members_as_percent_of_their_mean_size": 2.7}}}, {"quantity": "the threshold at 0 K of dissociative ionisation, in eV", "methods_and_checks": ["A threshold is the least energy that an electron has to bring for the parts at rest, with no barrier or resonance calculated, and a negative one means that the step gives out energy. Single points in PySCF, in a triple-zeta basis with diffuse functions (quadruple zeta for CCSD(T)), on ωB97X-D3(BJ) structures, with a shared spin–orbit shift and, unless the value is vertical, zero-point energy. A member may never have been made. Each ion has the lowest form that any start reached. Other isomers weren't searched for, and may lie lower. The check that follows covers only the members that are marked as within it. On 16 measured thresholds of dissociative ionisation (of halomethanes, three hydrides and three carbonyls), ωB97M-V is off by a mean of 0.25 eV (2.1%), which passes the limit of 3% that was set beforehand, as do its trends."], "members": [{"member": "e⁻ + SnH2Br2 → SnHBr2⁺ + H + 2 e⁻ (X = H)", "ωB97M-V": 10.94, "PBE0-D3(BJ)": 10.81, "r²SCAN-D4": 10.87, "B2GP-PLYP-D3(BJ)": 10.81, "CCSD(T)": 10.96}, {"member": "e⁻ + SnMe2Br2 → SnMeBr2⁺ + CH3 + 2 e⁻ (X = Me)", "ωB97M-V": 10.44, "PBE0-D3(BJ)": 10.31, "r²SCAN-D4": 10.19, "B2GP-PLYP-D3(BJ)": 10.33, "CCSD(T)": 10.46}, {"member": "e⁻ + SnF2Br2 → SnFBr2⁺ + F + 2 e⁻ (X = F)", "ωB97M-V": 13.24, "PBE0-D3(BJ)": 13.08, "r²SCAN-D4": 13.26, "B2GP-PLYP-D3(BJ)": 13.17, "CCSD(T)": 13.32}, {"member": "e⁻ + SnCl2Br2 → SnClBr2⁺ + Cl + 2 e⁻ (X = Cl)", "ωB97M-V": 11.89, "PBE0-D3(BJ)": 11.82, "r²SCAN-D4": 11.88, "B2GP-PLYP-D3(BJ)": 11.8, "CCSD(T)": 11.88}], "agreement": {"margin": 0.05, "all methods": {"on_each_member's_sign": {"agree": 4, "disagree": 0}, "on_each_pair's_order": {"agree": 6, "disagree": 0}}, "PBE0-D3(BJ) against ωB97M-V": {"on_each_member's_sign": {"agree": 4, "disagree": 0}, "on_each_pair's_order": {"agree": 6, "disagree": 0}, "mean_difference": -0.122, "mean_absolute_difference_as_percent_of_the_mean_size": 1.1, "mean_absolute_difference_in_changes_between_members_as_percent_of_their_mean_size": 2.9}, "r²SCAN-D4 against ωB97M-V": {"on_each_member's_sign": {"agree": 4, "disagree": 0}, "on_each_pair's_order": {"agree": 6, "disagree": 0}, "mean_difference": -0.0775, "mean_absolute_difference_as_percent_of_the_mean_size": 0.8, "mean_absolute_difference_in_changes_between_members_as_percent_of_their_mean_size": 9.3}, "B2GP-PLYP-D3(BJ) against ωB97M-V": {"on_each_member's_sign": {"agree": 4, "disagree": 0}, "on_each_pair's_order": {"agree": 6, "disagree": 0}, "mean_difference": -0.1, "mean_absolute_difference_as_percent_of_the_mean_size": 0.9, "mean_absolute_difference_in_changes_between_members_as_percent_of_their_mean_size": 2.1}, "CCSD(T) against ωB97M-V": {"on_each_member's_sign": {"agree": 4, "disagree": 0}, "on_each_pair's_order": {"agree": 6, "disagree": 0}, "mean_difference": 0.0275, "mean_absolute_difference_as_percent_of_the_mean_size": 0.3, "mean_absolute_difference_in_changes_between_members_as_percent_of_their_mean_size": 2.9}}}, {"quantity": "the threshold at 0 K of dissociative attachment, with the electron on what remains, in eV", "methods_and_checks": ["A threshold is the least energy that an electron has to bring for the parts at rest, with no barrier or resonance calculated, and a negative one means that the step gives out energy. Single points in PySCF, in a triple-zeta basis with diffuse functions (quadruple zeta for CCSD(T)), on ωB97X-D3(BJ) structures, with a shared spin–orbit shift and, unless the value is vertical, zero-point energy. A member may never have been made. Each ion has the lowest form that any start reached. Other isomers weren't searched for, and may lie lower. Thresholds of attachment aren't checked against measurements."], "members": [{"member": "e⁻ + SnH2Br2 → SnHBr2⁻ + H (X = H)", "ωB97M-V": -0.31, "PBE0-D3(BJ)": -0.37, "r²SCAN-D4": -0.36, "B2GP-PLYP-D3(BJ)": -0.42, "CCSD(T)": -0.32}, {"member": "e⁻ + SnMe2Br2 → SnMeBr2⁻ + CH3 (X = Me)", "ωB97M-V": -0.31, "PBE0-D3(BJ)": -0.32, "r²SCAN-D4": -0.51, "B2GP-PLYP-D3(BJ)": -0.39, "CCSD(T)": -0.34}, {"member": "e⁻ + SnF2Br2 → SnFBr2⁻ + F (X = F)", "ωB97M-V": 0.5, "PBE0-D3(BJ)": 0.44, "r²SCAN-D4": 0.56, "B2GP-PLYP-D3(BJ)": 0.42, "CCSD(T)": 0.58}, {"member": "e⁻ + SnCl2Br2 → SnClBr2⁻ + Cl (X = Cl)", "ωB97M-V": -0.53, "PBE0-D3(BJ)": -0.51, "r²SCAN-D4": -0.51, "B2GP-PLYP-D3(BJ)": -0.63, "CCSD(T)": -0.56}], "agreement": {"margin": 0.05, "all methods": {"on_each_member's_sign": {"agree": 4, "disagree": 0}, "on_each_pair's_order": {"agree": 4, "disagree": 0, "too_close_to_tell": 2}}, "PBE0-D3(BJ) against ωB97M-V": {"on_each_member's_sign": {"agree": 4, "disagree": 0}, "on_each_pair's_order": {"agree": 5, "disagree": 0, "too_close_to_tell": 1}, "mean_difference": -0.0275, "mean_absolute_difference_as_percent_of_the_mean_size": 9.1, "mean_absolute_difference_in_changes_between_members_as_percent_of_their_mean_size": 9.4}, "r²SCAN-D4 against ωB97M-V": {"on_each_member's_sign": {"agree": 4, "disagree": 0}, "on_each_pair's_order": {"agree": 4, "disagree": 0, "too_close_to_tell": 2}, "mean_difference": -0.0425, "mean_absolute_difference_as_percent_of_the_mean_size": 20.0, "mean_absolute_difference_in_changes_between_members_as_percent_of_their_mean_size": 27.5}, "B2GP-PLYP-D3(BJ) against ωB97M-V": {"on_each_member's_sign": {"agree": 4, "disagree": 0}, "on_each_pair's_order": {"agree": 5, "disagree": 0, "too_close_to_tell": 1}, "mean_difference": -0.0925, "mean_absolute_difference_as_percent_of_the_mean_size": 22.4, "mean_absolute_difference_in_changes_between_members_as_percent_of_their_mean_size": 3.6}, "CCSD(T) against ωB97M-V": {"on_each_member's_sign": {"agree": 4, "disagree": 0}, "on_each_pair's_order": {"agree": 5, "disagree": 0, "too_close_to_tell": 1}, "mean_difference": 0.0025, "mean_absolute_difference_as_percent_of_the_mean_size": 9.1, "mean_absolute_difference_in_changes_between_members_as_percent_of_their_mean_size": 11.3}}}]}